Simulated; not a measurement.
{"formula": "CrRh2Zn", "space_group": "P4/mmm", "property": "electric field gradients and quadrupole couplings", "method": {"name": "r²SCAN", "program": "dft", "known_error": "In our tests on 74 crystals, none a known magnet or with a U, 83 quadrupole couplings lay typically 10% from the measured ones, but small ones can be far off, and in four salts with nearly degenerate d orbitals Fe's Mössbauer splittings were mostly 1.6 to 3 times too large."}, "notes": ["The gradients are for atoms at rest. Vzz is the tensor's principal value of largest size. A coupling is the size of eQVzz/h, for the isotope's tabulated quadrupole moment Q (Stone, IAEA, INDC(NDS)-0833, 2021).", "The gradients are those of the magnetic state, whose order, uneven filling of the orbitals or slight distortion can give a site a gradient or an asymmetry that the structure's symmetry forbids. Where it makes a site's atoms differ, the largest is given. An NQR line leaves out the hyperfine field of that order, which would split it.", "The remaining notes are on the crystal's structure and ground state.", "r²SCAN puts the magnetic metals Cr, Fe and Co too low in energy beside many of their compounds, so one that has been made can seem unstable, most of all where that element is among its competing phases.", "r²SCAN can give a metal moments that are too large, or that the real one lacks, and can choose the wrong order."], "caution": "Some of these results are doubtful; see the notes after them.", "structure": {"cell": {"a": 3.003, "c": 5.965}, "sites": [["Cr", "1a", 0, 0, 0], ["Rh", "2h", 0.5, 0.5, 0.2475], ["Zn", "1b", 0, 0, 0.5]], "relaxed_in": "r²SCAN", "starting_structure": "a guess, made by putting other elements into a known structure and scaling its cell"}, "values": {"sites": {"Cr": {"Vzz_1e21_V_per_m2": -1.5, "asymmetry": 0.56, "isotope": "53Cr", "quadrupole_coupling_size_MHz": 5.42, "highest_NQR_line_MHz": 2.85}, "Rh": {"Vzz_1e21_V_per_m2": -2.44, "asymmetry": 0.52}, "Zn": {"Vzz_1e21_V_per_m2": -0.42, "asymmetry": 0.62, "Vzz_axis": "along c", "isotope": "67Zn", "quadrupole_coupling_size_MHz": 1.25, "highest_NQR_line_MHz": 0.351}}}, "ground_state": {"method": "r²SCAN", "program": "dft", "energy_above_hull_meV_per_atom": 12, "magnetic_order": "antiferromagnetic"}, "notes_on_the_results": {"notes": ["At Cr and Rh, a coarser mesh of k-points may change the gradient by up to a quarter, or by 0.04 × 10²¹ V/m² where it is small.", "The remaining notes are on the crystal's structure and ground state.", "The crystal's relaxation moved far from the starting structure.", "The crystal lies 12 meV per atom above another structure of this formula, one built by analogy in space group Fm-3m.", "In its magnetic order, a distortion strains the crystal by up to 1.7%, which is averaged out in the structure that is given."]}, "run_times": {"this_property": ["r²SCAN single point with electric field gradients, 2 runs (8 atoms, spin-polarised): 61 s (3,600 k-points) and 66 s (1,792 k-points) on 16 vCPUs."]}}